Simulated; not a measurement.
{"molecule": "Hf(MeCp)2Me(OMe)", "what": "The cross section and rate for the ionisation of methoxo(methyl)bis(methylcyclopentadienyl)hafnium by electrons, with its polarisability, in the gas", "formula": "C14H20HfO", "ligands": {"MeCp": "methylcyclopentadienyl", "Me": "methyl", "OMe": "methoxo"}, "about": "Each species is calculated as one molecule in vacuum, in its lowest form found. Molecules are chosen to fill series, and some have never been made.", "series": ["The ions of Hf(MeCp)ₙMe(OMe), in the gas"], "method": {"structure": "The lowest form found of the neutral, a singlet, from starts that the learned potential OrbMol-v2 proposed. It was relaxed in ωB97X-D3(BJ), in PySCF.", "cross_section": "The binary-encounter-Bethe (BEB) model of Kim and Rudd (Phys. Rev. A 50, 3954), a formula with no fitted constant, on the binding and kinetic energies of Hartree–Fock orbitals from PySCF 2.15.1. Those are in def2-TZVP. The level with the largest share (92%) of the orbital that ωB97X-D3(BJ)'s ion lacks is moved to ωB97M-V's vertical ionisation energy, as is any that lies above that, and the others keep Hartree–Fock's energies, which are often too deep. The rates depend strongly on those levels, so they're rougher than the peak. It's the total over all the ions that a collision gives, but leaves out excitation followed by autoionisation. Orbitals of like energies are listed together. Atoms beyond Ne have that basis uncontracted, and SBKJC core potentials, after Huo and Kim (Chem. Phys. Lett. 319, 576). Ionisation from those cores is left out.", "on_G₀W₀'s_levels": "The same sum, on ωB97X-D3(BJ)'s orbitals in that basis, with their binding energies from PySCF's G₀W₀ (density-fitted, by analytic continuation), and with no level moved. Each estimates a band of the photoelectron spectrum, without spin–orbit coupling, though beyond about 20 eV a real band often breaks up into satellites. Levels that DFT puts deeper than 40 eV only keep DFT's energies, and are marked so. A level's make-up is Löwdin's, in the free atoms' orbitals.", "dipole_and_polarisability": "ωB97M-V without its VV10 term, in PySCF, with all electrons in x2c-TZVPPall and diffuse functions. The polarisability is the electronic part alone, from the dipole in small static fields."}, "checks_against_measurements": ["On 1 measured peak cross section of a transition metal's compound, BEB on Hartree–Fock's levels is off by 0.30 Å² (2.0%), but that is too few to judge. BEB on G₀W₀'s levels is off by 9.7%.", "The rates, and the cross sections away from the peak, aren't checked.", "On 23 measured first photoelectron bands of transition metals' compounds (mostly closed shells), G₀W₀ is off by a mean of 0.25 eV (2.6%) and at most 0.7 eV, which passes the limit of 5% that was set beforehand. Their deeper levels aren't checked.", "On 16 measured polarisabilities (of hydrides, halides, three metallocenes and OsO4), ωB97M-V is off by a mean of 0.31 Å³ (3.6%), which passes the limit of 6% that was set beforehand, as do its trends. It had no case like this one, so this counts as unchecked."], "vertical_ionisation_energy_eV": {"ωB97M-V": 8.03, "PBE0-D3(BJ)": 7.68, "r²SCAN-D4": 7.48, "B2GP-PLYP-D3(BJ)": 7.92}, "Hartree–Fock_orbitals_[binding_eV,kinetic_eV,electrons]": [[8.4, 33.5, 2, "moved to the ionisation energy"], [8.9, 30.7, 4], [9.7, 29.3, 4], [11.4, 49.6, 2], [11.8, 48.5, 2], [13.3, 27.7, 2], [13.5, 30.8, 4], [13.8, 33.7, 2], [13.9, 27.3, 2], [14.2, 38.1, 4], [14.5, 28.1, 2], [14.9, 34.7, 6], [15.1, 34.1, 2], [15.6, 29.9, 6], [16.0, 30.5, 2], [16.4, 37.8, 2], [16.6, 31.8, 2], [16.8, 35.9, 2], [18.6, 30.9, 4], [19.8, 33.2, 4], [20.4, 34.9, 4], [23.6, 32.6, 2], [24.4, 41.1, 4], [24.7, 39.0, 2], [26.2, 40.9, 4], [27.8, 38.1, 4], [32.1, 38.6, 4], [34.9, 70.1, 2], [44.3, 42.9, 6], [80.7, 33.1, 2], [305.6, 435.9, 28], [558.0, 794.3, 2]], "BEB_cross_section_Å²": {"10 eV": 0.941, "12 eV": 2.76, "15 eV": 6.04, "20 eV": 13.8, "30 eV": 25.6, "50 eV": 35.5, "70 eV": 37.8, "100 eV": 36.9, "200 eV": 29.3, "500 eV": 17.3, "1000 eV": 10.5}, "its_peak": {"eV": 75, "Å²": 37.8}, "BEB_rate_coefficient_for_Maxwellian_electrons_m³_per_s": {"kT = 2 eV": {"value": 1.4e-15, "with_the_methods'_highest_and_lowest_ionisation_energies": [1.4e-15, 1.6e-15]}, "kT = 3 eV": {"value": 9.3e-15, "with_the_methods'_highest_and_lowest_ionisation_energies": [9.3e-15, 1e-14]}, "kT = 5 eV": {"value": 5.4e-14, "with_the_methods'_highest_and_lowest_ionisation_energies": [5.4e-14, 5.6e-14]}, "kT = 10 eV": {"value": 2.6e-13, "with_the_methods'_highest_and_lowest_ionisation_energies": [2.6e-13, 2.7e-13]}}, "on_G₀W₀'s_levels": {"G₀W₀_levels_[binding_eV,kinetic_eV,electrons,make-up]": [[8.1, 38.4, 2, "77% C 2p"], [8.6, 32.3, 6, "77% C 2p"], [9.3, 31.3, 2, "83% C 2p"], [10.1, 50.2, 2, "59% O 2p"], [10.3, 48.0, 2, "51% O 2p, 20% C 2p"], [12.3, 32.7, 4, "68% C 2p, 29% H 1s"], [12.6, 29.9, 6, "69% C 2p, 27% H 1s"], [12.8, 38.6, 4, "86% C 2p"], [13.4, 35.2, 6, "73% C 2p, 23% H 1s"], [13.6, 32.1, 4, "70% C 2p, 24% H 1s"], [14.4, 31.0, 6, "61% C 2p, 27% H 1s"], [14.6, 34.1, 2, "56% C 2p, 20% H 1s"], [15.0, 34.6, 4, "52% C 2p, 23% O 2p"], [15.1, 30.1, 2, "55% C 2p, 22% H 1s"], [16.7, 32.7, 4, "62% C 2p, 22% H 1s"], [17.6, 32.9, 4, "52% C 2p, 25% H 1s"], [18.0, 35.2, 4, "52% C 2p, 22% C 2s"], [20.4, 33.4, 2, "50% C 2s, 40% H 1s"], [21.3, 40.0, 4, "46% C 2s, 29% C 2p"], [21.4, 45.1, 2, "36% C 2s, 32% H 1s"], [22.3, 41.5, 4, "54% C 2s, 30% C 2p"], [23.8, 38.7, 4, "56% C 2s, 24% C 2p"], [26.9, 39.2, 4, "64% C 2s, 23% C 2p"], [29.4, 70.2, 2, "61% O 2s"], [39.1, 43.1, 2, "97% Hf 5p"], [40.4, 42.7, 4, "94% Hf 5p", "DFT's"], [72.4, 33.6, 2, "96% Hf 5s", "DFT's"], [279.6, 435.4, 28, "99% C 1s", "DFT's"], [521.9, 793.8, 2, "100% O 1s", "DFT's"]], "BEB_cross_section_Å²": {"10 eV": 1.29, "12 eV": 3.48, "15 eV": 8.24, "20 eV": 17.8, "30 eV": 31.3, "50 eV": 41.8, "70 eV": 43.8, "100 eV": 42.4, "200 eV": 33.3, "500 eV": 19.4, "1000 eV": 11.7}, "its_peak": {"eV": 72, "Å²": 43.8}, "BEB_rate_coefficient_for_Maxwellian_electrons_m³_per_s": {"kT = 2 eV": 1.8e-15, "kT = 3 eV": 1.2e-14, "kT = 5 eV": 6.9e-14, "kT = 10 eV": 3.3e-13}, "agreement": "Its first level, at 8.07 eV, is 1% above ωB97M-V's vertical ionisation energy. Its peak is 16% above that on Hartree–Fock's levels, and its rate at kT = 3 eV is 31% above theirs."}, "in_ωB97M-V": {"dipole_moment_D": 2.08, "mean_polarisability_Å³": 28.8}, "atoms_in_ωB97X-D3(BJ)_Å": "Hf 0.000 0.000 0.000; C 2.439 -0.602 0.098; C 1.765 -1.541 0.919; C 1.911 -1.681 2.410; C 0.950 -2.334 0.064; C 1.120 -1.883 -1.265; C 2.034 -0.802 -1.247; H 3.145 0.149 0.451; H 0.979 -2.035 2.873; H 2.177 -0.719 2.875; H 2.706 -2.403 2.659; H 0.287 -3.137 0.387; H 0.620 -2.282 -2.146; H 2.366 -0.229 -2.113; C 0.987 2.066 1.009; C -0.389 2.121 1.355; C -0.964 2.021 2.738; C -1.117 2.266 0.152; C -0.195 2.351 -0.931; C 1.105 2.240 -0.401; H 1.810 1.960 1.717; H -0.312 1.428 3.397; H -1.950 1.538 2.716; H -1.077 3.023 3.183; H -2.204 2.286 0.069; H -0.456 2.464 -1.982; H 2.034 2.263 -0.970; C -1.358 -0.328 -1.784; H -1.694 -1.379 -1.821; H -0.886 -0.106 -2.758; H -2.264 0.298 -1.711; C -1.753 -1.643 2.212; O -1.207 -0.691 1.364; H -1.270 -2.633 2.092; H -2.832 -1.773 2.011; H -1.642 -1.341 3.271", "run_times": ["ωB97X-D3(BJ) relaxations of a neutral species, with its vibrations, and its single points in four functionals and with spin–orbit coupling, and its ions at that structure, its Hartree–Fock orbitals and its dipole in small fields, in PySCF (36 atoms): 2,585 s on 32 vCPUs (AMD EPYC).", "ωB97X-D3(BJ) single points of a neutral and its cation, with the neutral's Hartree–Fock orbitals and G0W0 levels, in PySCF (36 atoms): 803 s on 32 vCPUs (Intel Xeon)."]}